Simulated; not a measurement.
{"formula": "La3Te2S2", "space_group": "C2/m", "property": "orbital make-up of the electronic states", "method": {"name": "r²SCAN+rVV10, with Löwdin's projections of the states", "program": "our DFT code", "known_error": "In our tests on 61 crystals, our DFT code and VASP agreed within 0.05 eV on a centre and 1 point on a share nine times in ten, but another choice of orbitals often changes a share by 10 to 60% of itself, and typically moves a centre by 0.1 eV, or by 0.3 for an early metal's d and 0.7 for a metal's p."}, "notes": ["Our DFT code projects the states on free atoms' orbitals, made orthogonal by Löwdin's method, and our own script averages over energy, so counts and shares are approximate.", "A shell's centre is the mean energy of the middle 80% of its filled states, over all its element's atoms, and its marks are the means around their 10% and 90% points. Its count includes its share of the bonds, so a formally empty shell has one too.", "Energies are from the Fermi level, and states are counted down to −12 eV, or −17 for La 5d, Te 5s, Te 5p and S 3p. A shell may have gaps between its marks, so its centre is a mean and needn't be a level. Weight in a distant band can pull a mark far out, and the centre too.", "Densities of states are of both spins, and are converged to about 5%, except beside narrow peaks and in dips. Those at the Fermi level are averaged over about 0.1 eV, so beside a steep edge they take in its tail.", "The rest of the states lies in shells that aren't named, such as most elements' outer s, or in no orbital, as between the atoms. Most metals' empty p shells aren't projected on, so their neighbours' counts and shares take in part of that weight.", "The d shell of La is wide enough to take in part of the neighbours' states, so its weight in the filled states and at the Fermi level can be too high.", "The f shell of La is empty in the free atom, so its count is mixed in from other states, and its weight in the filled states and at the Fermi level depends much on the projection.", "These states are calculated without spin–orbit coupling, which would split Te 5p."], "values": {"filled_shells": {"La 5d": {"electrons_per_atom": 1.9, "centre_eV": null, "lower_mark_eV": null, "upper_mark_eV": -0.9}, "La 4f": {"electrons_per_atom": 0.2, "centre_eV": -3.02, "lower_mark_eV": -4.4, "upper_mark_eV": -0.4}, "Te 5s": {"electrons_per_atom": 1.6, "centre_eV": -11.84, "lower_mark_eV": -12.0, "upper_mark_eV": -11.7}, "Te 5p": {"electrons_per_atom": 4.5, "centre_eV": -3.44, "lower_mark_eV": -4.5, "upper_mark_eV": -2.8}, "S 3p": {"electrons_per_atom": 4.6, "centre_eV": -4.09, "lower_mark_eV": -4.9, "upper_mark_eV": -3.1}}, "states_at_the_fermi_level_per_eV_per_atom": 0.43, "mean_states_per_eV_per_atom_in_ranges_from_the_fermi_level": {"−1.5 to 0 eV": 0.095, "−0.3 to 0 eV": 0.35, "0 to 0.3 eV": 0.57, "0 to 1.5 eV": 2.55}, "shares_at_the_fermi_level_percent": {"La 5d": 75, "La 4f": 13, "Te 5p": 4, "S 3p": 3, "the rest": 5}, "states_at_the_fermi_level_per_eV_per_atom_of_its_element": {"La 5d": 0.75, "La 4f": 0.13, "Te 5s": 0.001, "Te 5p": 0.058, "S 3p": 0.052}}, "structure": {"cell": {"a": 15.008, "b": 4.466, "c": 7.584, "beta": 108.64}, "sites": [["La", "2a", 0, 0, 0], ["La", "4i", 0.2401, 0, 0.7299], ["Te", "4i", 0.3907, 0, 0.1617], ["S", "4i", 0.154, 0, 0.3388]], "relaxed_in": "r²SCAN+rVV10", "starting_structure": "a calculated one from the Alexandria database"}, "ground_state": {"method": "r²SCAN+rVV10", "program": "our DFT code", "energy_above_hull_meV_per_atom": 97, "magnetic_order": "none"}, "notes_on_the_results": {"notes": ["Part of La 5d lies far down, among the s bands, which pull its lower mark down to −10.3 eV, and can pull its centre too, which comes out at −4.12 eV, so neither is given as a value.", "Within 1.5 eV of the Fermi level the density of states, per eV and atom and averaged over about 0.1 eV, is highest (11.89) at the upper end of that range. Unaveraged, it is under 0.002, as in a gap or a very light band, from about −2.43 to −0.58 eV."]}, "run_times": {"this_property": ["Our DFT code, r²SCAN+rVV10 single point with density of states (7 atoms, 320 k-points, 2,304-point k-mesh for the density of states): 41 s on 16 vCPUs (AMD EPYC)."]}}